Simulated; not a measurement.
{"formula": "Mg3Sn2", "space_group": "R-3c", "property": "optical response and colour of a metal", "method": {"name": "r²SCAN", "program": "dft", "known_error": "In our tests on 21 metals, its reflectance near 633 nm missed the measured one by 4 percentage points in the median, but by 19 to 28 in copper, TiN and AuAl₂, and in an earlier test by 38 in VN."}, "notes": ["The spectrum is that of independent particles, without local fields or spin–orbit coupling. The free electrons' damping isn't calculated, but taken as 0.1 eV. The transitions between bands are smeared by 0.1 eV, and their lifetimes, which would smooth peaks and dips, are left out.", "A reflectance is a flat surface's at normal incidence, and the colour is that of its mirror reflection in daylight. They and ε are means over polarisations. The film is free-standing and has that mean ε, and the sunlight is AM1.5G. The sphere is far smaller than the wavelength, and a value for a range is a mean over photon energy.", "The lowest plasmon is taken as the first energy at which ε₁ rises through zero with an ε₂ under 2, or under 5 if that zero is sharp. The strongest peak of energy loss can lie far higher. Over 8 eV ε₁ often grazes zero, so the plasmon can be many eV wide, and another zero could have counted. Its energy hasn't been tested against measurement.", "The remaining notes are on the crystal's structure and ground state.", "r²SCAN puts grey tin, the reference for Sn, about 0.1 eV per atom too far below white tin, the metal (against the real difference in Mehl et al., arXiv:2010.07168). So a metal's formation energy can be about 0.1 eV too high for each Sn atom, as our fit to measured intermetallics also finds, with a wide scatter. That changes its energy above the hull only where elemental Sn is a competing phase."], "values": {"unscreened_plasma_energy_of_free_electrons_eV": 2.62, "least_unscreened_plasma_energy_over_polarisations_eV": 1.68, "polarisation_of_plasmon_and_onset": "along c", "lowest_plasmon_eV": 12.41, "interband_onset_eV": null, "reflectance_percent": {"450 nm": 71, "550 nm": 58, "633 nm": 53, "650 nm": 53}, "permittivity_at_633_nm": {"ε1": 23, "ε2": 13}, "interband_ε2": {"0.5 eV": 1.1, "0.75 eV": 1.0, "1 eV": 6.8, "1.25 eV": 34, "1.5 eV": 18, "2 eV": 14, "3 eV": 25, "5 eV": 3.7}, "colour_CIELAB": {"L*": 81, "a*": -3, "b*": -11, "C*": 11}, "sunlight_absorbed_by_an_opaque_piece_percent": 45, "daylight_through_a_10_nm_film_percent": 13, "width_of_hyperbolic_range_eV": 0.08, "absorption_of_a_small_sphere_in_water_um2_per_um3": {"400 to 700 nm": 5.6, "700 to 1350 nm": 1.3}, "mean_interband_ε2_from_800_to_2500_nm": 13}, "structure": {"cell": {"a": 7.992, "c": 13.614}, "sites": [["Mg", "18e", 0.2828, 0, 0.25], ["Sn", "12c", 0, 0, 0.1088]], "relaxed_in": "r²SCAN", "starting_structure": "a calculated one from the Alexandria database"}, "ground_state": {"method": "r²SCAN", "program": "dft", "energy_above_hull_meV_per_atom": 86, "magnetic_order": "none"}, "notes_on_the_results": {"notes": ["The free electrons' plasma energy is 2.62 eV (1.7 across c and 3.9 along c). The plasmon is given for light polarised along c, where the crystal conducts best. That polarisation's ε₁ first rises through zero at 0.59 eV, but with an ε₂ of 7.9 that is too damped to count as a plasmon. The lowest zero that is sharp, or has little loss, is the plasmon at 12.41 eV.", "Up to 8 eV, the mean ε₂ of the transitions between bands has local peaks of 36 at 1.3 eV and 60 at 2.5 eV. For light polarised along c, the ε₂ of the transitions between bands is already over 1 at 0.3 eV, the lowest energy that is looked at, so no onset is given. But it falls under 1 higher up. Counting only energies below 5 eV, it stays there longest from 0.41 eV, and that stretch ends at 0.82 eV. A clear window, in which it stays under 1 just above the plasmon, is looked for only where the plasmon lies under 5 eV.", "At 633 nm, by axis, ε is 35 + 9.5i across c and −0.93 + 20i along c. Depending on the polarisation, it reflects 51% across c and 55% along c, a contrast of 4 points.", "Between 0.5 and 5 eV, a small sphere of it in water absorbs with its most prominent peak at 0.58 eV, where its cross-section for each volume is 2.9 μm² per μm³ and ε is −2.0 + 8.3i for the polarisation that absorbs most. By 5 eV that cross-section has risen further, to 77. The sphere's plasmon needs ε₁ near −3.5 and a small ε₂.", "From 0.45 eV to 0.53 eV the crystal is hyperbolic: ε₁ is negative for one polarisation and positive for another, and in both larger in size than ε₂. The loss matters least at 0.48 eV, where ε is 6.2 + 3.7i across c and −23 + 14i along c. Its lower end is set by the positive ε₁, and just beyond it ε is 3.7 + 4.6i across c. Its upper end is set by the negative ε₁, and just beyond it ε is −9.5 + 10i along c."]}, "run_times": {"this_property": ["r²SCAN single point with independent-particle optics (10 atoms, 7×7×7 k-mesh, 129 bands, k·p interpolation between the k-points): 1.7 min on 4 vCPUs (AMD EPYC)."]}}